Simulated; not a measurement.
{"formula": "K2SrThS4", "space_group": "P2/m", "property": "effective masses", "method": {"name": "r²SCAN+rVV10 without spin–orbit coupling or phonons, as the bare bands' conductivity masses, averaged over each edge's carriers at 300 K", "program": "The DFT code and BoltzTraP2 26.3.1", "known_error": "We have no test on the bands of thorium, whose masses depend strongly on the functional."}, "notes": ["A carrier's mass is the harmonic mean over directions.", "The distance to the next band is the least at one k-point, among the states within 0.1 eV of the edge.", "In reality an actinide's 5f bands are much changed by spin–orbit coupling and by correlation, which are left out, so the figures for any edge that is made of them are only a rough guide.", "Coordinates of k are in the reciprocal axes of the conventional cell.", "The remaining notes are on the crystal's structure and ground state.", "The gap in r²SCAN+rVV10 is typically 20 to 30% too narrow, by our tests."], "structure": {"cell": {"a": 7.362, "b": 4.252, "c": 7.654, "beta": 108.5}, "sites": [["K", "1a", 0, 0, 0], ["K", "1e", 0.5, 0.5, 0], ["Sr", "1f", 0, 0.5, 0.5], ["Th", "1g", 0.5, 0, 0.5], ["S", "2m", 0.2585, 0, 0.712], ["S", "2n", 0.279, 0.5, 0.2897]], "relaxed_in": "r²SCAN+rVV10", "starting_structure": "a calculated one from the Alexandria database"}, "values": {"electron_mass_mₑ": 0.84, "electron_masses_by_direction_mₑ": {"along b": 0.59, "along [101]": 0.66, "at 3° from [10−1]": 2.9}, "electron_density_of_states_mass_mₑ": 0.98, "effective_density_of_conduction_states_at_300_K_per_cm3": 2.4e+19, "conduction_bottom_at": "Γ", "distance_to_the_next_conduction_band_eV": 0.91, "hole_mass_mₑ": 1.5, "hole_masses_by_direction_mₑ": {"at 12° from the normal to the bc plane": 1.1, "along b": 1.1, "at 12° from c": 3.9}, "hole_density_of_states_mass_mₑ": 2.2, "effective_density_of_valence_states_at_300_K_per_cm3": 8.1e+19, "valence_top_at": "zone-boundary point k = (0.5, 0, −0.5)", "distance_to_the_next_valence_band_eV": 0.02}, "ground_state": {"method": "r²SCAN+rVV10", "program": "dft", "energy_above_hull_meV_per_atom": 10, "magnetic_order": "none"}, "run_times": {"this_property": ["r²SCAN+rVV10 single point with band energies, 5 runs (8 atoms, 48 k-points): from 3 s (bands at 72 k-points) to 13 s (bands at 278 k-points) on 16 vCPUs, summing to 46 s.", "BoltzTraP2, band interpolation and Boltzmann transport (8 atoms, 6 bands, 578 irreducible k-points): 6 s on 4 vCPUs (Intel Xeon).", "Together these used 13 vCPU-minutes."]}}